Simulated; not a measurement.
{"formula": "Ce3NbO7", "space_group": "Cmcm", "property": "Bader charges", "method": {"name": "r²SCAN+U (U = 1 eV on Ce), with Bader's analysis of the density", "program": "our DFT code", "known_error": "In our tests on over 100 crystals, our DFT code's and VASP's mean charges of an element differed by 0.01 e in the median, and by about 0.3 e at most, in perchlorates, where our DFT code's match a calculation with all the electrons."}, "notes": ["Sites are numbered by element in the order of the structure's list, and are given only where an element's atoms differ by 0.05 e or more.", "A Bader charge is not an oxidation state: in a salt it's usually smaller, and in an alloy it also counts how the atoms share the space.", "Our own script averages the atoms' charges, and gives any maximum of the density on a bond between two like atoms of a non-metal or metalloid to those atoms.", "The remaining notes are on the crystal's structure and ground state.", "In our tests on UO₂, CeO₂ and CeF₃, the gap in r²SCAN+U was about 1 to 3 eV too narrow (against the measured gaps in Chen and Kaltsoyannis, J. Phys. Chem. C 126, 11426, 2022; Lukens et al., Chemical Science, 2023; and Itoh et al., Journal of Luminescence, 2009).", "r²SCAN+U can choose the wrong magnetic order, or give one to a crystal that really has none."], "caution": "The crystal's structure or ground state is in some doubt; see the notes after the results.", "values": {"mean_charges_e": {"Ce": 2.14, "Nb": 2.88, "O": -1.33}, "charges_of_unlike_sites_e": {"O1": -1.35, "O2": -1.3, "O3": -1.38, "O4": -1.32}, "mean_basin_volumes_Å3": {"Ce": 17.7, "Nb": 9.1, "O": 14.4}}, "structure": {"cell": {"a": 7.67, "b": 10.953, "c": 7.756}, "sites": [["Ce", "4a", 0, 0, 0], ["Ce", "8g", 0.2347, 0.266, 0.25], ["Nb", "4b", 0, 0.5, 0], ["O", "4c", 0, 0.1348, 0.25], ["O", "4c", 0, 0.4469, 0.25], ["O", "4c", 0, 0.8719, 0.25], ["O", "16h", 0.1904, 0.3781, 0.5281]], "relaxed_in": "r²SCAN+U (U = 1 eV on Ce)", "starting_structure": "a calculated one from the Alexandria database"}, "ground_state": {"method": "r²SCAN+U", "program": "our DFT code", "energy_above_hull_meV_per_atom": 0, "magnetic_order": "antiferromagnetic", "kind_of_order_is_decided_in_this_method": false}, "notes_on_the_results": {"notes": ["The remaining notes are on the crystal's structure and ground state.", "The magnetic order is undecided, since the lowest states are too close to rank with confidence."]}, "run_times": {"this_property": ["Our DFT code, r²SCAN+U single point with Bader charges (22 atoms, 128 k-points, spin-polarised): 1.7 min on 16 vCPUs (AMD EPYC)."]}}